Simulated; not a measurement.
{"formula": "YRhBi", "space_group": "Pnma", "property": "electric field gradients and quadrupole couplings", "method": {"name": "r²SCAN", "program": "dft", "known_error": "In our tests on 74 crystals, 83 quadrupole couplings of various elements lay typically 10% from the measured ones, and within 25% four times in five, though small ones can be far off."}, "notes": ["The gradients are for atoms at rest. Vzz is the tensor's principal value of largest size. A coupling is the size of eQVzz/h, for the isotope's tabulated quadrupole moment Q (Stone, IAEA, INDC(NDS)-0833, 2021, and for Bi arXiv:2503.19488). The gradients are calculated with harder PAW data than usual, which can change the gradients at elements other than Bi by about a tenth.", "Spin–orbit coupling is left out, which can move the gradients at and beside Bi. In our tests it moved some heavy elements' by next to nothing, and Bi's in Bi₂Se₃ by over half."], "caution": "Some of these results are doubtful; see the notes after them.", "values": {"sites": {"Y": {"Vzz_1e21_V_per_m2": -2.17, "asymmetry": 0.34}, "Rh": {"Vzz_1e21_V_per_m2": 3.42, "asymmetry": 0.57}, "Bi": {"Vzz_1e21_V_per_m2": 20.5, "asymmetry": 0.16, "Vzz_axis": "at 83° to its shortest bond (to Rh)", "isotope": "209Bi", "quadrupole_coupling_size_MHz": 209, "highest_NQR_line_MHz": 34.7}}}, "structure": {"cell": {"a": 7.249, "b": 4.682, "c": 7.933}, "sites": [["Y", "4c", 0.011, 0.25, 0.1997], ["Rh", "4c", 0.2944, 0.25, 0.9224], ["Bi", "4c", 0.1891, 0.25, 0.5925]], "relaxed_in": "r²SCAN", "starting_structure": "a calculated one from the Alexandria database"}, "ground_state": {"method": "r²SCAN", "program": "dft", "energy_above_hull_meV_per_atom": 39, "magnetic_order": "none"}, "notes_on_the_results": {"notes": ["By Löwdin's projections, Bi's p orbital along the axis of Vzz holds 1.16 electrons, and the two across it 1.21 each on average. These counts move charge from anions to cations, so they compare only between sites with like neighbours, and to about 0.03 electron. In our tests an imbalance of under 0.2 electron followed the gradient poorly.", "At Y and Rh, a coarser mesh of k-points may change the gradient by up to a quarter, or by 0.04 × 10²¹ V/m² where it is small.", "The remaining notes are on the crystal's structure and ground state.", "The crystal lies 39 meV per atom above another structure of this formula, one from our own calculations in space group F-43m."]}, "run_times": {"this_property": ["r²SCAN single point with electric field gradients (12 atoms, 672 k-points, 800 eV cutoff): 25 s on 16 vCPUs (AMD EPYC).", "r²SCAN single point with electric field gradients (12 atoms, 320 k-points, 800 eV cutoff): 75 s on 4 vCPUs (AMD EPYC).", "r²SCAN single point (12 atoms, 320 k-points): 45 s on 4 vCPUs (AMD EPYC).", "Together these used 15 vCPU-minutes."]}}